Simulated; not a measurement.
{"formula": "HfAl3", "space_group": "I4/mmm", "property": "optical response and colour of a metal", "method": {"name": "r²SCAN", "program": "dft", "known_error": "In our tests on 21 metals, its reflectance near 633 nm missed the measured one by 4 percentage points in the median, but by 19 to 28 in copper, TiN and AuAl₂, and in an earlier test by 38 in VN."}, "notes": ["The spectrum is that of independent particles, without local fields or spin–orbit coupling. The free electrons' damping isn't calculated, but taken as 0.1 eV. The transitions between bands are smeared by 0.1 eV, and their lifetimes, which would smooth peaks and dips, are left out.", "A reflectance is a flat surface's at normal incidence, and the colour is that of its mirror reflection in daylight. They and ε are means over polarisations. The film is free-standing and has that mean ε, and the sunlight is AM1.5G. The sphere is far smaller than the wavelength, and a value for a range is a mean over photon energy.", "The lowest plasmon is taken as the first energy at which ε₁ rises through zero with an ε₂ under 2, or under 5 if that zero is sharp. The strongest peak of energy loss can lie far higher. Over 8 eV ε₁ often grazes zero, so the plasmon can be many eV wide, and another zero could have counted. Its energy hasn't been tested against measurement."], "caution": "The crystal's structure or ground state is in some doubt; see the notes after the results.", "values": {"unscreened_plasma_energy_of_free_electrons_eV": 5.01, "least_unscreened_plasma_energy_over_polarisations_eV": 4.74, "polarisation_of_plasmon_and_onset": "none, as they are those of the mean ε", "lowest_plasmon_eV": 16.67, "interband_onset_eV": null, "reflectance_percent": {"450 nm": 56, "550 nm": 54, "633 nm": 48, "650 nm": 48}, "permittivity_at_633_nm": {"ε1": 16, "ε2": 21}, "interband_ε2": {"0.5 eV": 15, "0.75 eV": 20, "1 eV": 15, "1.25 eV": 12, "1.5 eV": 14, "2 eV": 21, "3 eV": 32, "5 eV": 12}, "colour_CIELAB": {"L*": 78, "a*": -3, "b*": -4, "C*": 5}, "sunlight_absorbed_by_an_opaque_piece_percent": 47, "daylight_through_a_10_nm_film_percent": 16, "width_of_hyperbolic_range_eV": 0.0, "absorption_of_a_small_sphere_in_water_um2_per_um3": {"400 to 700 nm": 7.2, "700 to 1350 nm": 5.8}, "mean_interband_ε2_from_800_to_2500_nm": 15}, "structure": {"cell": {"a": 3.921, "c": 8.858}, "sites": [["Hf", "2a", 0, 0, 0], ["Al", "2b", 0, 0, 0.5], ["Al", "4d", 0, 0.5, 0.25]], "relaxed_in": "r²SCAN", "starting_structure": "a calculated one from the Materials Project"}, "ground_state": {"method": "r²SCAN", "program": "dft", "energy_above_hull_meV_per_atom": 14, "magnetic_order": "none"}, "notes_on_the_results": {"notes": ["The free electrons' plasma energy is 5.01 eV (5.1 across c and 4.7 along c). The mean ε₁ first rises through zero at 1.10 eV, but with an ε₂ of 15 that is too damped to count as a plasmon. The lowest zero that is sharp, or has little loss, is the plasmon at 16.67 eV.", "Up to 8 eV, the mean ε₂ of the transitions between bands has local peaks of 20 at 0.8 eV and 32 at 3.0 eV. It is already over 1 at 0.3 eV, the lowest energy that is looked at, so no onset is given. A clear window, in which it stays under 1 just above the plasmon, is looked for only where the plasmon lies under 5 eV.", "At 633 nm, by axis, ε is 12 + 14i across c and 23 + 34i along c. Depending on the polarisation, it reflects 43% across c and 58% along c, a contrast of 15 points.", "Between 0.5 and 5 eV, a small sphere of it in water absorbs with its most prominent peak at 1.09 eV, where its cross-section for each volume is 6.8 μm² per μm³ and ε is 4.1 + 11i for the polarisation that absorbs most. By 5 eV that cross-section has risen further, to 41. The sphere's plasmon needs ε₁ near −3.5 and a small ε₂.", "From 2.70 eV to 3.07 eV, ε₁ is negative for one polarisation and positive for another, and that is the widest of several such stretches. But to count as hyperbolic it has to be larger in size than ε₂ in both, and no such range is 0.05 eV wide. Within that stretch it comes nearest at 2.96 eV, where ε is 5.8 + 32i across c and −5.4 + 31i along c.", "The remaining notes are on the crystal's structure and ground state.", "The crystal lies 14 meV per atom above another structure of this formula, one from the Materials Project in space group I4/mmm too but with its atoms arranged differently."]}, "run_times": {"this_property": ["r²SCAN single point with independent-particle optics (4 atoms, 864 k-points, 26 empty bands): 75 s on 4 vCPUs (AMD EPYC)."]}}